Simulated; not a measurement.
{"formula": "La4NiIr2", "space_group": "C2/m", "property": "relaxed structure and formation energy", "method": {"name": "r²SCAN", "program": "our DFT code", "known_error": "On alloys and other crystals with few anions or none in our tests, it missed measured formation enthalpies by 0.05 eV per atom and volumes by 1.5% on average. Its competing phases and elements may have used any of our builds. Put on one zero, their energies agreed within 0.13 meV per atom in nine of ten, but about one magnetic run in fifty ended in another state."}, "notes": ["A learned potential took the relaxation's first steps, and DFT finished it. No distortion of lower symmetry was looked for, except any that an order of spins or orbitals brings, so the crystal may be unstable against one.", "The values with spin–orbit coupling rest on a further run, with no atom moved. All the others leave it out. In our tests on six compounds, our DFT code and VASP differed by 0.01 eV per atom on average in the coupling's effect on the formation energy.", "The hull is built from a list of measured and predicted phases of these elements, in the same method. Most of those were relaxed by a learned potential and then loosely by DFT, which in a few left the potential's cell as it was.", "In our tests the cohesive energies of 22 transition metals missed by 0.4 eV per atom on average, and a compound carries its elements' errors in proportion.", "The states at the Fermi level are averaged over about 0.1 eV.", "A label such as La1 counts that element's sites, in the structure's order.", "The formation energy is relative to double hcp La, ferromagnetic fcc Ni and fcc Ir.", "Our list of phases has no other structure of this formula, so none was compared."], "values": {"formation_energy_eV_per_atom": -0.592, "energy_above_hull_meV_per_atom": 31, "cohesive_energy_eV_per_atom": 5.54, "band_gap_eV": 0.0, "states_at_fermi_level_per_eV_per_atom": 0.81, "unenhanced_sommerfeld_coefficient_mJ_per_K2_per_mol_of_atoms": 1.92, "density_g_per_cm3": 8.42, "volume_Å3_per_atom": 28.15, "magnetic_order": "none", "formation_energy_with_spin_orbit_eV_per_atom": -0.572, "band_gap_with_spin_orbit_eV": 0.0, "states_at_fermi_level_with_spin_orbit_per_eV_per_atom": 0.82, "dimensions_of_bonding": 3, "is_polar": false, "nearest_neighbours_Å": {"Ni–Ir": 2.61, "La–Ir": 2.82}, "neighbours": {"La1": "3 Ir (1 at 2.82 and 2 at 2.93 Å), 1 Ni at 3.19 Å and 8 La at 3.66 to 4.11 Å", "La2": "3 Ir (2 at 2.90 and 1 at 3.02 Å), 2 Ni at 2.97 Å and 8 La at 3.77 to 4.11 Å", "Ni": "2 Ir at 2.61 Å (180° apart) and 6 La (4 at 2.97 and 2 at 3.19 Å)", "Ir": "1 Ni at 2.61 Å and 6 La at 2.82 to 3.02 Å"}, "lowest_mixture_of_other_formulas": [{"formula": "La5Ir3", "space_group": "P4/ncc", "share_of_atoms": 0.5, "formation_energy_eV_per_atom": -0.729, "structure_is_from": "the Materials Project"}, {"formula": "La2Ir", "space_group": "Pnma", "share_of_atoms": 0.295, "formation_energy_eV_per_atom": -0.685, "structure_is_from": "Alexandria"}, {"formula": "La7Ni16", "space_group": "I-42m", "share_of_atoms": 0.205, "formation_energy_eV_per_atom": -0.278, "structure_is_from": "the Materials Project"}], "energy_above_that_mixture_meV_per_atom": 31}, "structure": {"cell": {"a": 13.97, "b": 4.429, "c": 7.543, "beta": 122.38}, "sites": [["La", "4i", 0.1459, 0, 0.5007], ["La", "4i", 0.3833, 0, 0.0716], ["Ni", "2a", 0, 0, 0], ["Ir", "4i", 0.2212, 0, 0.2199]], "relaxed_in": "r²SCAN", "before_relaxation": {"source": "a calculated one from the Alexandria database", "space_group": "C2/m", "cell": {"a": 14.091, "b": 4.432, "c": 7.537, "beta": 122.3}, "sites": [["La", "4i", 0.1433, 0, 0.4957], ["La", "4i", 0.3816, 0, 0.0687], ["Ni", "2a", 0, 0, 0], ["Ir", "4i", 0.2248, 0, 0.2232]]}}, "notes_on_the_results": {"notes": ["The relaxed crystal is itself among the listed phases, one from Alexandria.", "No lower state came from starting with parallel or opposed spins."]}, "run_times": {"relaxation_and_ground_state": ["The learned potential PET-OMat, first guess at the structure, which DFT may not use (7 atoms): 9 s on 4 vCPUs (AMD EPYC).", "Our DFT code, r²SCAN single point, 9 runs (7 atoms): from 12 s (189 k-points, light settings) to 55 s (189 k-points, spin-polarised, light settings) on 4 vCPUs (AMD EPYC), summing to 5.4 min.", "Our DFT code, r²SCAN single point, 3 runs: from 12 s (7 atoms, 525 k-points) to 32 s (14 atoms, 96 k-points, spin-polarised, light settings) on 16 vCPUs (AMD EPYC), summing to 74 s.", "Our DFT code, r²SCAN relaxation (7 atoms, 225 k-points, 6 steps): 15 s on 16 vCPUs (AMD EPYC).", "Our DFT code, r²SCAN single point with band energies (7 atoms, 240 k-points, bands at 296 k-points): 19 s on 16 vCPUs (AMD EPYC).", "Our DFT code, r²SCAN single point with density of states (7 atoms, 108 k-points, 864-point k-mesh for the density of states): 8 s on 16 vCPUs (AMD EPYC).", "Our DFT code, r²SCAN+SOC single point with density of states (7 atoms, 108 k-points, 864-point k-mesh for the density of states): 41 s on 16 vCPUs (AMD EPYC).", "Together these used 64 vCPU-minutes."]}}